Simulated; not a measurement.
{"molecule": "Zr(NMe2)3", "what": "How tris(dimethylamido)zirconium ionises, takes up an electron and breaks into ions, in the gas", "formula": "C6H18N3Zr", "ligands": {"NMe2": "dimethylamido"}, "about": "Each species is calculated as one molecule in vacuum, in its lowest form found. Molecules are chosen to fill series, and some have never been made.", "series": ["The ions of M(NMe2)3, in the gas", "The ions of Zr(NMe2)2X, in the gas", "The ions of ZrX3, in the gas", "The ions of ZrF₃₋ₙ(NMe2)ₙ, in the gas", "The ions of ZrCl₃₋ₙ(NMe2)ₙ, in the gas", "The ions of Zr(NH2)₃₋ₙ(NMe2)ₙ, in the gas", "The ions of Zr(NMe2)ₙ, in the gas", "The ions of Zr(NMe2)₃₋ₙ(OH)ₙ, in the gas", "Ions by the loss of NMe2 from M(NMe2)3, in the gas", "Ions by the loss of NMe2 from Zr(NMe2)2X, in the gas", "Ions by the loss of X from Zr(NMe2)2X, in the gas", "Ions by the loss of X from ZrX3, in the gas", "Ions by the loss of NMe2 from ZrF₃₋ₙ(NMe2)ₙ, in the gas", "Ions by the loss of NMe2 from ZrCl₃₋ₙ(NMe2)ₙ, in the gas", "Ions by the loss of NMe2 from Zr(NH2)₃₋ₙ(NMe2)ₙ, in the gas", "Ions by the loss of NMe2 from Zr(NMe2)ₙ, in the gas", "Ions by the loss of NMe2 from Zr(NMe2)₃₋ₙ(OH)ₙ, in the gas"], "method": {"program": "PySCF 2.15.1, with density fitting. Our own code converges most of its orbitals, by direct minimisation, moves the atoms, and does some of its sums in a faster order.", "structures": "Relaxed in ωB97X-D3(BJ) and def2-TZVP (def2-SVP on C and H past 12 atoms), with core potentials beyond Kr, and with diffuse s and p functions for an anion. Differences of its forces gave the harmonic vibrations. Hirshfeld's charges and spins rest on spherical, spin-restricted Hartree–Fock atoms in their ground configurations, with fractional fillings.", "search": "A neutral's shapes, conformers and spins were searched with the learned potential OrbMol-v2, and then with DFT. Each ion was relaxed in its likely spins, first in def2-SVP, from the neutral's structure, from forms that the potential proposed and, with up to 8 atoms, from stretched and bent ones. NMe2⁺ also started with a hydrogen moved on to the radical's N, O or S. An ion is given in the lowest form that any start reached, even if its bonds changed. Other isomers weren't searched for, and may lie lower.", "energies": "Differences of single points on those structures, with all electrons and scalar relativity (X2C), in x2c-TZVPPall with diffuse s, p and d functions (on H, x2c-TZVPall with a diffuse s). Each electronic state is the lowest found in ωB97X-D3(BJ), and the other methods start from it. Open shells are unrestricted, and so is a singlet where that was found to lower it. The main method is ωB97M-V, whose VV10 term is added after convergence, and B2GP-PLYP is a double hybrid. Each species has the spin that is lowest in ωB97M-V, unless all three other functionals put another lower. PBE0, and r²SCAN more so, tend to spread a hole or an extra electron too widely, which makes such ions too stable. An anion counts only if it holds its electron, in ωB97M-V and at its own structure, since the energy of one that doesn't depends on the basis.", "shared_terms": "Every method's value includes the same spin–orbit shift, from two-component X2C with Boettger's screening, in a split-valence basis, with 30% exact and 70% non-collinear Slater exchange, whose spin part is scaled where a transition metal's spin would otherwise change. In tests that scaling itself lowered a state by up to 0.14 eV (2% of an ionisation energy), and which states had it isn't recorded. The shift can also miss much of a degenerate level's lowering, which matters most in small radicals of heavy metals. Adiabatic values and thresholds are for 0 K, with the same unscaled zero-point energies. Vertical ones have none. An affinity is positive where the anion lies below the neutral.", "neutrals_whose_search_was_refined_in_PBE0-D3(BJ)_in_dft": ["Zr(NMe2)3", "Zr(NMe2)2", "NMe2"]}, "checks_against_measurements": ["On 24 measured vertical ionisation energies of transition metals' compounds (d⁰ and d¹⁰ halides and oxides, metallocenes and two carbonyls), ωB97M-V is off by a mean of 0.22 eV (2.3%), which passes the limit of 5% that was set beforehand, as do its trends. It had no case like this one, so this counts as unchecked.", "On 23 measured adiabatic ionisation energies of transition metals' compounds (small oxides, carbonyls, Cp compounds and three monofluorides), ωB97M-V is off by a mean of 0.22 eV (2.9%), which passes the limit of 5% that was set beforehand, as do its trends. It had no case like this one, so this counts as unchecked.", "On 36 measured adiabatic electron affinities of transition metals' compounds (mostly oxides and carbonyls, with only two halides), ωB97M-V is off by a mean of 0.20 eV (9.8%), which passes the limit of 12% that was set beforehand, as do its trends. It had no case like this one, so this counts as unchecked.", "On 14 measured vertical detachment energies (two thirds of them of metal halides' closed-shell anions), ωB97M-V is off by a mean of 0.13 eV (2.7%), but that is too few to judge. It gave no value for 1 more. Its mean signed error is -2.0%, and its largest is 0.22 eV. Its differences between related molecules are 17% off, and 5 of the 5 that are clearly not zero have the right sign. The other methods' mean errors are PBE0-D3(BJ) 11.1% on 14, r²SCAN-D4 15.0% on 14, B2GP-PLYP-D3(BJ) 5.4% on 14, CCSD(T) 1.2% on 14.", "On 16 measured thresholds of dissociative ionisation (of halomethanes, three hydrides and three carbonyls), ωB97M-V is off by a mean of 0.25 eV (2.1%), which passes the limit of 3% that was set beforehand, as do its trends. It had no case like this one, so this counts as unchecked.", "Vertical affinities and the other thresholds have no check of their own."], "check_of_the_search": "120 of these molecules, of up to 25 atoms, were drawn at random and calculated again from other starts, with twice the search. Of 63 main-group ones, 59 kept their ionisation energies and adiabatic affinity within 0.05 eV (about 0.5% of an ionisation energy), and in 1 a value changed by over 0.2 eV or only one search found the ion. Of 57 with a transition metal, 54 kept their ionisation energies and adiabatic affinity within 0.05 eV (about 0.5% of an ionisation energy), and in none a value changed by over 0.2 eV or only one search found the ion.", "check_in_a_second_code": "Psi4 1.11 repeated ωB97M-V's single points for 56 small molecules drawn at random, from its own first guess and with no search for the electronic state. Of 99 adiabatic ionisation energies and affinities, 88 agree within 0.02 eV (about 0.2% of an ionisation energy, or 1% of an affinity), and 9 differ by over 0.1 eV. In 8 of those Psi4's total energies are the higher, as they would be if it stopped in a higher state. The median difference is 0.3 meV. ", "doubts": ["Some of these results are doubtful; see the notes after them."], "ionisation": {"vertical_ionisation_energy": {"eV": {"ωB97M-V": 5.27, "PBE0-D3(BJ)": 5.24, "r²SCAN-D4": 5.24, "B2GP-PLYP-D3(BJ)": 5.17}, "agreement": "They agree on its sign, and span 0.10 eV (2% of ωB97M-V's).", "of_which_eV": {"spin–orbit": 0.0}}, "adiabatic_ionisation_energy": {"eV": {"ωB97M-V": 5.17, "PBE0-D3(BJ)": 5.14, "r²SCAN-D4": 5.15, "B2GP-PLYP-D3(BJ)": 5.07}, "agreement": "They agree on its sign, and span 0.10 eV (2% of ωB97M-V's).", "of_which_eV": {"zero-point": 0.07, "spin–orbit": 0.0}}, "the_ion's_relaxation_from_the_neutral's_structure_in_ωB97M-V_eV": -0.18, "the_orbital_that_is_emptied_in_ωB97M-V": {"percent_on": {"Zr 4d": 63, "Zr 5s": 30}, "rms_radius_Å": 1.8, "without_that_electron_it_is_a": "singlet"}}, "attachment": {"adiabatic_electron_affinity": {"eV": {"ωB97M-V": 0.08, "PBE0-D3(BJ)": 0.08, "r²SCAN-D4": 0.06, "B2GP-PLYP-D3(BJ)": 0.21}, "agreement": "They agree on its sign, and span 0.15 eV (188% of ωB97M-V's).", "of_which_eV": {"zero-point": 0.09, "spin–orbit": 0.0}}, "anion's_vertical_detachment_energy": {"eV": {"ωB97M-V": 0.06, "PBE0-D3(BJ)": 0.04, "r²SCAN-D4": 0.03, "B2GP-PLYP-D3(BJ)": 0.19}, "agreement": "They leave its sign open, as one is within 0.05 eV of zero, and span 0.16 eV (267% of ωB97M-V's).", "of_which_eV": {"spin–orbit": 0.0}}, "the_extra_electron's_orbital_in_the_relaxed_anion_in_ωB97M-V": {"percent_on": {"Zr 4d": 52, "Zr 5s": 36, "beyond the free atoms' filled and partly filled shells": 7}, "rms_radius_Å": 2.6, "without_that_electron_it_is_a": "doublet"}, "notes": ["At the neutral's structure, Zr(NMe2)3⁻ isn't bound in these calculations, so no vertical affinity is given."]}, "breaking": {"a_threshold_is": "The least energy that an electron has to bring, for two parts at rest in their lowest forms. An ion can appear later than that, since no barrier or rate of breaking is calculated, and attachment happens only at the molecule's resonances, which aren't calculated either. A negative threshold means that the step gives out energy. To break a bond into neutrals or an ion pair, an electron usually has to excite the molecule first, which can take several eV more than the energy given. Only the breaks that are listed were calculated, and another, such as one within a ligand or the loss of H2 or HX, may need less.", "breaks": [{"parts": [{"species": "Zr(NMe2)2", "name": "bis(dimethylamido)zirconium", "spins": {"Zr(NMe2)2": "singlet", "Zr(NMe2)2⁺": "doublet", "Zr(NMe2)2⁻": "doublet"}, "in_ωB97M-V_eV": {"adiabatic ionisation energy": 5.49, "adiabatic electron affinity": 0.36}}, {"species": "NMe2", "name": "dimethylaminyl radical", "spins": {"NMe2": "doublet", "NMe2⁺": "singlet", "NMe2⁻": "singlet"}, "in_ωB97M-V_eV": {"adiabatic ionisation energy, to NMe2⁺ (rearranged)": 5.76, "adiabatic electron affinity": 0.47}, "notes": ["NMe2⁺ has 1 stretched or broken C–H bond (1.97 Å) and 1 new N–H contact at a bonding distance (1.02 Å).", "In the search's def2-SVP, the lowest form with the neutral's bonds is a triplet 3.2 eV higher, which may not be a minimum."]}], "thresholds": [{"bond dissociation energy at 0 K": "Zr(NMe2)3 → Zr(NMe2)2 + NMe2", "eV": {"ωB97M-V": 3.84, "PBE0-D3(BJ)": 3.79, "r²SCAN-D4": 3.71, "B2GP-PLYP-D3(BJ)": 4.01}, "agreement": "They agree on its sign, and span 0.30 eV (8% of ωB97M-V's).", "of_which_eV": {"zero-point": -0.12, "spin–orbit": -0.01}}, {"dissociative ionisation": "e⁻ + Zr(NMe2)3 → Zr(NMe2)2⁺ + NMe2 + 2 e⁻", "eV": {"ωB97M-V": 9.33, "PBE0-D3(BJ)": 9.2, "r²SCAN-D4": 9.14, "B2GP-PLYP-D3(BJ)": 9.34}, "agreement": "They agree on its sign, and span 0.20 eV (2% of ωB97M-V's).", "of_which_eV": {"zero-point": -0.09, "spin–orbit": 0.0}, "dissociation_energy_of_Zr(NMe2)3⁺_into_these_in_ωB97M-V_eV": 4.16}, {"dissociative ionisation": "e⁻ + Zr(NMe2)3 → Zr(NMe2)2 + NMe2⁺ (rearranged) + 2 e⁻", "eV": {"ωB97M-V": 9.6, "PBE0-D3(BJ)": 9.68, "r²SCAN-D4": 9.7, "B2GP-PLYP-D3(BJ)": 9.74}, "agreement": "They agree on its sign, and span 0.14 eV (1% of ωB97M-V's).", "of_which_eV": {"zero-point": 0.03, "spin–orbit": -0.01}, "dissociation_energy_of_Zr(NMe2)3⁺_into_these_in_ωB97M-V_eV": 4.43}, {"dissociative attachment": "e⁻ + Zr(NMe2)3 → Zr(NMe2)2⁻ + NMe2", "eV": {"ωB97M-V": 3.49, "PBE0-D3(BJ)": 3.48, "r²SCAN-D4": 3.4, "B2GP-PLYP-D3(BJ)": 3.69}, "agreement": "They agree on its sign, and span 0.29 eV (8% of ωB97M-V's).", "of_which_eV": {"zero-point": -0.17, "spin–orbit": 0.0}, "dissociation_energy_of_Zr(NMe2)3⁻_into_these_in_ωB97M-V_eV": 3.57}, {"dissociative attachment": "e⁻ + Zr(NMe2)3 → Zr(NMe2)2 + NMe2⁻", "eV": {"ωB97M-V": 3.38, "PBE0-D3(BJ)": 3.4, "r²SCAN-D4": 3.31, "B2GP-PLYP-D3(BJ)": 3.55}, "agreement": "They agree on its sign, and span 0.24 eV (7% of ωB97M-V's).", "of_which_eV": {"zero-point": -0.2, "spin–orbit": -0.01}, "dissociation_energy_of_Zr(NMe2)3⁻_into_these_in_ωB97M-V_eV": 3.46}, {"ion pair": "e⁻ + Zr(NMe2)3 → Zr(NMe2)2⁺ + NMe2⁻ + e⁻", "eV": {"ωB97M-V": 8.86, "PBE0-D3(BJ)": 8.8, "r²SCAN-D4": 8.73, "B2GP-PLYP-D3(BJ)": 8.88}, "agreement": "They agree on its sign, and span 0.15 eV (2% of ωB97M-V's).", "of_which_eV": {"zero-point": -0.17, "spin–orbit": 0.0}}]}], "notes": ["In ωB97M-V the lowest dissociative ionisation here is e⁻ + Zr(NMe2)3 → Zr(NMe2)2⁺ + NMe2 + 2 e⁻, at 9.33 eV. It's the lowest in the other methods too.", "In ωB97M-V the lowest dissociative attachment here is e⁻ + Zr(NMe2)3 → Zr(NMe2)2 + NMe2⁻, at 3.38 eV. It's the lowest in the other methods too."]}, "structures": [{"species": "Zr(NMe2)3", "spin": "doublet", "⟨S²⟩_in_ωB97M-V": 0.75, "in_ωB97X-D3(BJ)": {"parts": [{"part": "Zr", "count": 1, "Hirshfeld_charge_e": 0.47, "Hirshfeld_spin": 0.93}, {"part": "NMe2", "count": 3, "distances_Å": {"Zr–N": 2.039}, "Hirshfeld_charge_e": -0.16, "Hirshfeld_spin": 0.03}], "angles_degrees": {"N–Zr–N": [119]}, "zero_point_energy_eV": 6.682, "atoms_Å": "Zr 0.000 0.000 0.000; C 1.687 2.526 -1.120; N 0.739 1.886 -0.238; C 0.118 2.812 0.692; H 2.112 1.797 -1.829; H 1.212 3.329 -1.718; H 2.527 2.985 -0.562; H 0.863 3.307 1.345; H -0.580 2.278 1.366; H -0.462 3.604 0.178; C -2.219 -1.619 0.926; N -1.906 -0.221 0.691; C -3.020 0.657 0.963; H -1.331 -2.255 0.737; H -3.032 -1.988 0.269; H -2.519 -1.808 1.975; H -3.339 0.604 2.023; H -2.752 1.703 0.744; H -3.901 0.405 0.340; C 2.228 -1.245 -1.373; N 0.836 -1.523 -1.069; C 0.377 -2.774 -1.625; H 2.412 -1.150 -2.462; H 2.904 -2.030 -0.983; H 2.548 -0.295 -0.902; H -0.690 -2.931 -1.400; H 0.488 -2.796 -2.728; H 0.940 -3.638 -1.220"}}, {"species": "Zr(NMe2)3⁺", "spin": "singlet", "spins_relaxed": ["singlet", "triplet"], "starts_relaxed": {"by the learned potential": 32, "by DFT": 3}, "in_ωB97X-D3(BJ)": {"parts": [{"part": "Zr", "count": 1, "Hirshfeld_charge_e": 0.9}, {"part": "NMe2", "count": 3, "distances_Å": {"Zr–N": 1.98}, "Hirshfeld_charge_e": 0.04}], "angles_degrees": {"N–Zr–N": [113]}, "zero_point_energy_eV": 6.752, "atoms_Å": "Zr 0.000 0.000 0.000; C 1.363 2.456 -1.553; N 0.567 1.827 -0.511; C -0.036 2.779 0.422; H 1.768 1.698 -2.238; H 0.746 3.155 -2.144; H 2.205 3.025 -1.120; H 0.733 3.385 0.930; H -0.605 2.248 1.215; H -0.746 3.458 -0.081; C -2.276 -1.525 0.631; N -1.940 -0.125 0.376; C -3.087 0.769 0.427; H -1.364 -2.160 0.612; H -2.964 -1.931 -0.130; H -2.735 -1.654 1.626; H -3.560 0.752 1.424; H -2.781 1.800 0.202; H -3.845 0.469 -0.317; C 2.037 -1.136 -1.570; N 0.626 -1.382 -1.272; C 0.066 -2.512 -1.998; H 2.197 -0.880 -2.631; H 2.659 -2.012 -1.321; H 2.424 -0.284 -0.971; H -1.000 -2.632 -1.757; H 0.154 -2.356 -3.086; H 0.592 -3.448 -1.742"}}, {"species": "Zr(NMe2)3⁻", "spin": "singlet", "spins_relaxed": ["singlet", "triplet"], "electronic_energies_of_other_low_spins_over_this_one_eV": {"triplet": {"ωB97M-V": 0.44, "PBE0-D3(BJ)": 0.37, "r²SCAN-D4": 0.34, "B2GP-PLYP-D3(BJ)": 0.66}}, "starts_relaxed": {"by the learned potential": 56, "by DFT": 4}, "in_ωB97X-D3(BJ)": {"parts": [{"part": "Zr", "count": 1, "Hirshfeld_charge_e": 0.13}, {"part": "NMe2", "count": 3, "distances_Å": {"Zr–N": 2.073}, "Hirshfeld_charge_e": -0.37}], "angles_degrees": {"N–Zr–N": [120]}, "zero_point_energy_eV": 6.594, "atoms_Å": "Zr 0.000 0.000 0.000; C 1.714 2.444 -0.851; N 0.720 1.943 0.063; C 0.288 2.934 1.013; H 1.989 1.670 -1.589; H 1.351 3.320 -1.431; H 2.648 2.759 -0.330; H 1.128 3.323 1.629; H -0.446 2.504 1.716; H -0.192 3.812 0.522; C -2.197 -1.793 1.281; N -1.823 -0.464 0.873; C -2.851 0.509 1.133; H -1.370 -2.502 1.102; H -3.089 -2.170 0.731; H -2.433 -1.849 2.367; H -3.081 0.604 2.220; H -2.545 1.505 0.769; H -3.806 0.263 0.617; C 2.529 -1.417 -1.145; N 1.108 -1.488 -0.927; C 0.528 -2.710 -1.420; H 2.795 -1.449 -2.227; H 3.073 -2.252 -0.650; H 2.940 -0.482 -0.728; H -0.565 -2.711 -1.268; H 0.696 -2.847 -2.511; H 0.940 -3.611 -0.909"}}], "notes_on_the_results": {"doubts": ["The methods disagree on the spin of Zr(NMe2)2: the triplet is lower in r²SCAN-D4, by up to 0.03 eV. The relaxed Zr(NMe2)2 is taken as the singlet in every method.", "In ωB97M-V, Zr(NMe2)2 is a mixture of spins (⟨S²⟩ is 0.52, against 0.00 for a pure singlet), and no energy is corrected for that.", "In the reference determinant of B2GP-PLYP-D3(BJ), Zr(NMe2)2⁻ is a mixture of spins (⟨S²⟩ is 0.98, against 0.75 for a pure doublet), which makes B2GP-PLYP-D3(BJ) less sure.", "Zr(NMe2)3⁻ holds its electron so weakly that more diffuse functions might bind it markedly more."]}, "run_times": ["ωB97X-D3(BJ) relaxations of a neutral species, with its vibrations, and its single points in four functionals and with spin–orbit coupling, and its ions at that structure, its Hartree–Fock orbitals and its dipole in small fields, in PySCF (28 atoms): 2,903 s on 16 vCPUs (AMD EPYC).", "search over the ions' shapes, conformers and spins, with the learned potential OrbMol-v2, 3 runs (9 to 28 atoms): 78 to 224 s each on 4 vCPUs (AMD EPYC).", "ωB97X-D3(BJ) relaxations of a cation, with its vibrations, and its single points in four functionals and with spin–orbit coupling, in PySCF (28 atoms): 1,220 s on 16 vCPUs (AMD EPYC).", "ωB97X-D3(BJ) relaxations of an anion, with its vibrations, and its single points in four functionals and with spin–orbit coupling, in PySCF (28 atoms): 2,482 s on 16 vCPUs (AMD EPYC).", "ωB97X-D3(BJ) relaxations of a neutral species, with its vibrations, and its single points in four functionals and with spin–orbit coupling, and its ions at that structure, its Hartree–Fock orbitals and its dipole in small fields, in PySCF (19 atoms): 1,417 s on 8 vCPUs (AMD EPYC).", "ωB97X-D3(BJ) relaxations of a cation, with its vibrations, and its single points in four functionals and with spin–orbit coupling, in PySCF (19 atoms): 1,030 s on 8 vCPUs (AMD EPYC).", "ωB97X-D3(BJ) relaxations of an anion, with its vibrations, and its single points in four functionals and with spin–orbit coupling, in PySCF (19 atoms): 1,760 s on 8 vCPUs (AMD EPYC).", "ωB97X-D3(BJ) relaxations of a neutral species, with its vibrations, and its single points in four functionals and with spin–orbit coupling, and its ions at that structure, its Hartree–Fock orbitals and its dipole in small fields, in PySCF (9 atoms): 333 s on 4 vCPUs (AMD EPYC).", "ωB97X-D3(BJ) relaxations of a cation, with its vibrations, and its single points in four functionals and with spin–orbit coupling, in PySCF (9 atoms): 185 s on 4 vCPUs (Intel Xeon).", "ωB97X-D3(BJ) relaxations of an anion, with its vibrations, and its single points in four functionals and with spin–orbit coupling, in PySCF (9 atoms): 236 s on 4 vCPUs (AMD EPYC)."]}